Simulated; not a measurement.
{"formula": "HfNi2Zn3", "space_group": "P6/mmm", "property": "orbital make-up of the electronic states", "method": {"name": "r²SCAN, with Löwdin's projections of the states", "program": "our DFT code", "known_error": "In our tests on 61 crystals, our DFT code and VASP agreed within 0.05 eV on a centre and 1 point on a share nine times in ten, but another choice of orbitals often changes a share by 10 to 60% of itself, and typically moves a centre by 0.1 eV, or by 0.3 for an early metal's d and 0.7 for a metal's p."}, "notes": ["Our DFT code projects the states on free atoms' orbitals, made orthogonal by Löwdin's method, and our own script averages over energy, so counts and shares are approximate.", "A shell's centre is the mean energy of the middle 80% of its filled states, over all its element's atoms, and its marks are the means around their 10% and 90% points. Its count includes its share of the bonds, so a formally empty shell has one too.", "In our tests against measurement (in arXiv:1505.05245 and arXiv:2007.11150), r²SCAN put the d states of Zn and Cd 1.6 to 3.2 eV too high.", "Energies are from the Fermi level, and states are counted down to −12 eV, or −17 for Hf 5d and Zn 3d. A shell may have gaps between its marks, so its centre is a mean and needn't be a level. Weight in a distant band can pull a mark far out, and the centre too.", "Densities of states are of both spins, and are converged to about 5%, except beside narrow peaks and in dips. Those at the Fermi level are averaged over about 0.1 eV, so beside a steep edge they take in its tail.", "The rest of the states lies in shells that aren't named, such as most elements' outer s, or in no orbital, as between the atoms. Most metals' empty p shells aren't projected on, so their neighbours' counts and shares take in part of that weight.", "These states are calculated without spin–orbit coupling, which would split Hf 5d."], "values": {"filled_shells": {"Hf 5d": {"electrons_per_atom": 3.4, "centre_eV": -2.19, "lower_mark_eV": -6.0, "upper_mark_eV": -0.3}, "Ni 3d": {"electrons_per_atom": 9.0, "centre_eV": -1.88, "lower_mark_eV": -3.1, "upper_mark_eV": -0.9}, "Zn 3d": {"electrons_per_atom": 10.0, "centre_eV": -7.51, "lower_mark_eV": -8.2, "upper_mark_eV": -6.9}}, "states_at_the_fermi_level_per_eV_per_atom": 0.69, "mean_states_per_eV_per_atom_in_ranges_from_the_fermi_level": {"−1.5 to 0 eV": 0.99, "−0.3 to 0 eV": 0.63, "0 to 0.3 eV": 0.5, "0 to 1.5 eV": 0.37}, "shares_at_the_fermi_level_percent": {"Hf 5d": 37, "Ni 3d": 28, "Zn 3d": 1, "the rest": 33}, "states_at_the_fermi_level_per_eV_per_atom_of_its_element": {"Hf 5d": 1.51, "Ni 3d": 0.59, "Zn 3d": 0.02}}, "structure": {"cell": {"a": 4.85, "c": 4.067}, "sites": [["Hf", "1a", 0, 0, 0], ["Ni", "2c", "1/3", "2/3", 0], ["Zn", "3g", 0.5, 0, 0.5]], "relaxed_in": "r²SCAN", "starting_structure": "a calculated one from the Alexandria database"}, "ground_state": {"method": "r²SCAN", "program": "our DFT code", "energy_above_hull_meV_per_atom": 13, "magnetic_order": "none"}, "notes_on_the_results": {"notes": ["Within 1.5 eV of the Fermi level the density of states, per eV and atom and averaged over about 0.1 eV, is highest (1.88) at the lower end of that range. Within 1.5 eV of the Fermi level it is lowest (0.28) at +0.50 eV."]}, "run_times": {"this_property": ["Our DFT code, r²SCAN single point with density of states (6 atoms, 9×9×9 k-mesh, 16×16×16 k-mesh for the density of states): 32 s on 4 vCPUs (AMD EPYC)."]}}